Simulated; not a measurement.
{"formula": "SrTiSn3", "space_group": "P6_3/mmc", "property": "orbital make-up of the electronic states", "method": {"name": "r²SCAN, with Löwdin's projections of the states", "program": "our DFT code", "known_error": "In our tests on 61 crystals, our DFT code and VASP agreed within 0.05 eV on a centre and 1 point on a share nine times in ten, but another choice of orbitals often changes a share by 10 to 60% of itself, and typically moves a centre by 0.1 eV, or by 0.3 for an early metal's d and 0.7 for a metal's p."}, "notes": ["Our DFT code projects the states on free atoms' orbitals, made orthogonal by Löwdin's method, and our own script averages over energy, so counts and shares are approximate.", "A shell's centre is the mean energy of the middle 80% of its filled states, over all its element's atoms, and its marks are the means around their 10% and 90% points. Its count includes its share of the bonds, so a formally empty shell has one too.", "Energies are from the Fermi level, and states are counted down to −17 eV. A shell may have gaps between its marks, so its centre is a mean and needn't be a level. Weight in a distant band can pull a mark far out, and the centre too.", "Densities of states are of both spins, and are converged to about 5%, except beside narrow peaks and in dips. Those at the Fermi level are averaged over about 0.1 eV, so beside a steep edge they take in its tail.", "The rest of the states lies in shells that aren't named, such as most elements' outer s, or in no orbital, as between the atoms. Most metals' empty p shells aren't projected on, so their neighbours' counts and shares take in part of that weight.", "The empty d shell of Sr is projected on for the shares, and not for the counts.", "The d shell of Sr is wide enough to take in part of the neighbours' states, so its weight at the Fermi level can be too high.", "These states are calculated without spin–orbit coupling, which would split Sn 5p."], "caution": "The crystal's structure or ground state is in some doubt; see the notes after the results.", "values": {"filled_shells": {"Ti 3d": {"electrons_per_atom": 3.0, "centre_eV": -1.15, "lower_mark_eV": -3.9, "upper_mark_eV": -0.2}, "Sn 5s": {"electrons_per_atom": 1.5, "centre_eV": -7.13, "lower_mark_eV": -9.2, "upper_mark_eV": -4.1}, "Sn 5p": {"electrons_per_atom": 3.0, "centre_eV": -2.11, "lower_mark_eV": -5.8, "upper_mark_eV": -0.4}}, "states_at_the_fermi_level_per_eV_per_atom": 0.5, "mean_states_per_eV_per_atom_in_ranges_from_the_fermi_level": {"−1.5 to 0 eV": 0.77, "−0.3 to 0 eV": 0.88, "0 to 0.3 eV": 0.31, "0 to 1.5 eV": 0.41}, "shares_at_the_fermi_level_percent": {"Ti 3d": 50, "Sn 5p": 40, "Sr 4d": 6, "Sn 5s": 2, "the rest": 2}, "states_at_the_fermi_level_per_eV_per_atom_of_its_element": {"Sr 4d": 0.14, "Ti 3d": 1.25, "Sn 5s": 0.013, "Sn 5p": 0.33}}, "structure": {"cell": {"a": 6.947, "c": 6.352}, "sites": [["Sr", "2c", "1/3", "2/3", 0.25], ["Ti", "2a", 0, 0, 0], ["Sn", "6h", 0.808, 0.616, 0.25]], "relaxed_in": "r²SCAN", "starting_structure": "a calculated one from the Alexandria database"}, "ground_state": {"method": "r²SCAN", "program": "our DFT code", "energy_above_hull_meV_per_atom": 61, "magnetic_order": "antiferromagnetic", "kind_of_order_is_decided_in_this_method": false}, "repeats": [{"of": "the analysis of the shells", "report": ["Our own script projected VASP's r²SCAN states of our DFT code's structure on free atoms' orbitals, made orthogonal by Löwdin's method, so counts and shares are approximate.", "Filled states per atom, of the shells that this analysis covers, with their centre, and in brackets their mean energies around the 10% and the 90% mark: Ti 3d, 3.0 electrons at −1.16 eV (−3.98 to −0.16); Sn 5s, 1.5 electrons at −7.12 eV (−9.21 to −4.07); Sn 5p, 3.0 electrons at −2.13 eV (−5.82 to −0.42).", "Energies are from the Fermi level, and states are counted down to −17 eV. A shell may have gaps between its marks, and a little weight in a distant band can pull either one far out."]}, {"of": "the analysis of the Fermi level", "report": ["Our own script projected VASP's r²SCAN states of our DFT code's structure on free atoms' orbitals, made orthogonal by Löwdin's method, so counts and shares are approximate.", "States at the Fermi level, per eV and per atom of each element: Sr 4d 0.151, Ti 3d 1.308, Sn 5s 0.014 and Sn 5p 0.348. So the states there are 6% Sr 4d, 50% Ti 3d, 2% Sn 5s, 40% Sn 5p and 3% in other orbitals. The d shell of Sr is wide enough to take in part of its neighbours' states, so its share can be too high.", "All the states, of both spins, per eV and atom: 0.526 at the Fermi level. Below it they average 0.876 over 0.3 eV and 0.765 over 1.5 eV, and above it 0.310 and 0.401.", "Within 1.5 eV of the Fermi level, and averaged over about 0.1 eV, that density is highest (1.05) at −0.45 eV, and stays above half of that from −1.83 to +0.03 eV, which reaches beyond those 1.5 eV. It is lowest (0.22) at +0.40 eV."]}], "notes_on_the_results": {"notes": ["Within 1.5 eV of the Fermi level the density of states, per eV and atom and averaged over about 0.1 eV, is highest (1.04) at −0.45 eV. It stays above half of that from −1.83 to −0.03 eV, which reaches beyond those 1.5 eV. Within 1.5 eV of the Fermi level it is lowest (0.22) at +0.40 eV.", "The remaining notes are on the crystal's structure and ground state.", "The magnetic order is undecided, since the lowest states are too close to rank with confidence. Only some starts reach its moments, and DFT often gives such a metal moments that the real one lacks, so this one's may not be real."]}, "run_times": {"this_property": ["Our DFT code, r²SCAN single point with density of states, 2 runs (20 atoms, 90 k-points, 660-point k-mesh for the density of states, spin-polarised): 1.9 to 2.2 min each on 16 vCPUs (AMD EPYC).", "Of these, the runs added for the analysis of the shells (methods run: r²SCAN) used 35 vCPU-minutes.", "Of these, the runs added for the analysis of the Fermi level (methods run: r²SCAN) used 30 vCPU-minutes.", "A calculation may also rest on runs that weren't added for it."]}}